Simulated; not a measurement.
{"formula": "LuCu3S3", "space_group": "R-3", "property": "effective masses", "method": {"name": "r²SCAN without spin–orbit coupling or phonons, as the bare bands' conductivity masses, averaged over each edge's carriers at 300 K", "program": "The DFT code and BoltzTraP2 26.3.1", "known_error": "In our tests against HSE06 with spin–orbit coupling, r²SCAN's mean masses were 8% off for the electrons of 12 semiconductors and 13% off for the holes of nine, which were mostly too light."}, "notes": ["A carrier's mass is the harmonic mean over directions.", "The distance to the next band is the least at one k-point, among the states within 0.1 eV of the edge.", "Spin–orbit coupling splits a degenerate valence top, and can make the holes' density-of-states mass lighter.", "The remaining notes are on the crystal's structure and ground state.", "r²SCAN puts Cu's and Ag's filled d levels too high, so such a compound's gap is typically 0.6 to 1.1 eV too narrow, and can close."], "caution": "The crystal's structure or ground state is in some doubt; see the notes after the results.", "values": {"electron_mass_mₑ": 0.67, "electron_masses_by_direction_mₑ": {"in the ab plane": 0.71, "along c": 0.6}, "electron_density_of_states_mass_mₑ": 0.96, "effective_density_of_conduction_states_at_300_K_per_cm3": 2.4e+19, "conduction_bottom_at": "Γ", "distance_to_the_next_conduction_band_eV": 0.31, "hole_mass_mₑ": 0.7, "hole_masses_by_direction_mₑ": {"in the ab plane": 0.56, "along c": 1.4}, "hole_density_of_states_mass_mₑ": 1.3, "effective_density_of_valence_states_at_300_K_per_cm3": 3.7e+19, "valence_top_at": "Γ", "distance_to_the_next_valence_band_eV": 0.0}, "structure": {"cell": {"a": 6.612, "c": 18.821}, "sites": [["Lu", "6c", 0, 0, 0.1663], ["Cu", "18f", 0, 0.3374, 0.376], ["S", "18f", 0.0013, 0.6691, 0.7513]], "relaxed_in": "r²SCAN", "starting_structure": "a calculated one from the Materials Project"}, "ground_state": {"method": "r²SCAN", "program": "dft", "energy_above_hull_meV_per_atom": 8, "magnetic_order": "none"}, "notes_on_the_results": {"notes": ["Two bands meet at the valence top, to within 5 meV.", "The remaining notes are on the crystal's structure and ground state.", "Only estimates put some other structures of this formula higher, so one may still be lower. They rest partly on a stored DFT result in the DFT code's r²SCAN+rVV10, shifted by a fit to the scale of the DFT code's r²SCAN, and partly on a structure that a learned potential relaxed, and DFT didn't."]}, "run_times": {"this_property": ["r²SCAN single point with band energies (14 atoms, 50 k-points, bands at 43 k-points): 40 s on 4 vCPUs (Intel Xeon).", "r²SCAN single point with band energies, 5 runs (14 atoms, 50 k-points): from 17 s (bands at 246 k-points) to 63 s (bands at 320 k-points) on 16 vCPUs (Intel Xeon), summing to 2.6 min.", "BoltzTraP2, band interpolation and Boltzmann transport (14 atoms, 6 bands, 808 irreducible k-points): 46 s on 4 vCPUs (AMD EPYC).", "Together these used 48 vCPU-minutes."]}}